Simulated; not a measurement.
{"formula": "SbSe2", "space_group": "C2/m", "property": "dielectric response", "method": {"name": "r²SCAN perturbation theory for the field, and r²SCAN+rVV10 finite displacements for the vibrations, at 0 K", "program": "dft", "known_error": "In our tests against measurements, in r²SCAN, electronic permittivities of main-group and closed-shell compounds were typically 4% too high (65 crystals), and static ones over 40 were from 6 to 130% too high, the largest worst (8, mostly measured at room temperature)."}, "notes": ["In our tests on crystals that have gaps under 1.5 eV and no Pb or Bi, the electronic permittivity was up to 40% off.", "The indices and the reflectance, at normal incidence, hold well below the gap and above the vibrations, and the polarisability is by Clausius and Mossotti's relation. A single permittivity is a mean over directions, and the single index and the reflectance follow from the mean electronic permittivity. The principal indices are listed lowest first, and the birefringence is their spread.", "Tensors have x along a and y in the plane of a and b, and a Born tensor is that of the atom at its site's listed position, with a row for each direction of the field. An element's sites are numbered in the structure's order.", "The listed frequencies are harmonic, at Γ and transverse, with each degenerate set given once. Stability away from Γ wasn't calculated.", "The values leave out spin–orbit coupling.", "The remaining notes are on the crystal's structure and ground state.", "Without spin–orbit coupling, a narrow gap in r²SCAN+rVV10 of a compound of Sb, Te, Hg or Tl can be too wide as well as too narrow."], "caution": "Some of these results are doubtful; see the notes after them.", "values": {"static_permittivity": 96.4, "electronic_permittivity": 12.0, "ionic_permittivity": 84.5, "refractive_index": 3.46, "principal_refractive_indices": [2.763, 3.64, 3.887], "birefringence": 1.124, "reflectance_below_the_gap": 0.305, "electronic_polarisability_Å3_per_formula_unit": 16.0, "static_permittivity_tensor": [[9.68, 0, 3.14], [0, 259, 0], [3.14, 0, 20.6]], "electronic_permittivity_tensor": [[8.34, 0, 1.86], [0, 15.1, 0], [1.86, 0, 12.5]], "born_charges_e": [{"site": "Sb", "mean": 4.52, "tensor": [[2.22, 0, 0.54], [0, 7.01, 0], [0.06, 0, 4.34]]}, {"site": "Se1", "mean": -2.68, "tensor": [[-2.08, 0, -0.33], [0, -3.49, 0], [-0.9, 0, -2.48]]}, {"site": "Se2", "mean": -1.84, "tensor": [[-0.13, 0, -0.21], [0, -3.52, 0], [0.84, 0, -1.86]]}], "infrared_active_frequencies_cm-1": [41, 82, 112, 136, 146, 221], "permittivity_that_each_adds": [81.3, 0.05, 0.02, 0.3, 2.4, 0.39], "other_optical_frequencies_cm-1": [51, 56, 70, 104, 137, 158, 171, 216, 264], "highest_polar_longitudinal_frequency_cm-1": 236}, "structure": {"cell": {"a": 11.287, "b": 4.031, "c": 7.951, "beta": 109.73}, "sites": [["Sb", "4i", 0.1056, 0, 0.3264], ["Se", "4i", 0.3463, 0, 0.3961], ["Se", "4i", 0.389, 0, 0.927]], "relaxed_in": "r²SCAN+rVV10", "starting_structure": "a calculated one from the Alexandria database"}, "ground_state": {"method": "r²SCAN+rVV10", "program": "dft", "energy_above_hull_meV_per_atom": 10, "magnetic_order": "none"}, "notes_on_the_results": {"notes": ["Light that passes straight through the layers has indices of 3.640 and 3.887, which differ by 0.247. The least direct gap is only 1.01 eV in r²SCAN, whose gaps are usually too narrow, so the electronic permittivity and the figures that follow from it may be too large. In our tests r²SCAN's ε∞ was 7% above measurement in GaAs, but 29% in Cu₂O, whose band edge has d states.", "For a field straight across the layers the static permittivity is 9.01. Of the 84.5 that the ions add to the mean permittivity, 81.3 comes from the vibration at 41 cm⁻¹ (kinetic energy 56% Sb and 44% Se). The polar vibrations' mean frequency, weighted by what each adds and taken over inverse squares, is 42 cm⁻¹.", "The lowest optical vibration's kinetic energy is 56% Sb and 44% Se, and the highest one's 99% Se.", "The structure's symmetry forbids piezoelectricity.", "The remaining notes are on the crystal's structure and ground state.", "The crystal lies 10 meV per atom above another structure of this formula, one built by analogy with a form of BiSe₂, in space group C2/m too but with its atoms arranged differently."]}, "run_times": {"this_property": ["r²SCAN+rVV10 finite-difference Γ-point phonons with their ground state, 2 runs (6 atoms): 38 s (144 k-points) and 1.9 min (576 k-points) on 16 vCPUs (AMD EPYC).", "r²SCAN DFPT permittivity and Born charges with their ground state (6 atoms, 144 k-points, 450-point k-mesh for the density and further k-points of its own for the field's response): 72 s on 16 vCPUs (AMD EPYC).", "Together these used 61 vCPU-minutes."]}}